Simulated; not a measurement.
{"formula": "RuO2F", "space_group": "Pnna", "property": "magnetocrystalline anisotropy and orbital moments", "method": {"name": "r²SCAN with spin–orbit coupling, in the projected form, by second variation, without the spins' canting", "program": "dft", "known_error": "On insulators with first-row d³ or high-spin d⁵ ions in our tests, it missed the measured anisotropy by up to 0.35 meV per magnetic atom. On eight of those in the DFT code, second variation missed by up to 0.13 meV, which was half of that crystal's measured value, and gave the wrong sign for one with a tiny anisotropy. r²SCAN has no unique form for spins that can tilt. On 60 random magnets with small cells, in the DFT code but with older PAW data and coarser k-meshes, the spin–orbit part in its multicollinear form, which we trust less, differed from the projected form's by a median of 21%, and had the other sign for 6."}, "notes": ["With 4d and 5d ions we have set three insulators against measurements, whose sizes are uncertain by a factor of two or three. For SrRu₂O₆ and NaOsO₃ r²SCAN gave the measured easy axis, but a smaller size, by up to about five times, or fifteen with canting left out. For (NH₄)₂ReF₆, with rubidium standing in for its ammonium, it gave about twice the size that a powder's susceptibility suggests, and the other sign.", "The anisotropy is for 0 K, and includes the dipolar energy. We haven't tested the orbital moments against measurements.", "The remaining notes are on the crystal's structure and ground state.", "r²SCAN can choose the wrong magnetic order, or give one to a crystal that really has none."], "caution": "The crystal's structure or ground state is in some doubt; see the notes after the results.", "values": {"anisotropy_constant_MJ_per_m3": 1.28, "anisotropy_energy_meV_per_magnetic_atom": 0.42, "easy_axis": "b", "hard_axis": "a", "direction_is_clear_of_the_known_error": true, "orbital_moments_μB": {"spins along b": {"Ru": -0.013, "O": 0.001}, "spins along c": {"Ru": -0.015, "O": -0.003}}}, "structure": {"cell": {"a": 5.279, "b": 4.712, "c": 8.574}, "sites": [["Ru", "4c", 0.25, 0, 0.0744], ["O", "8e", 0.0616, 0.2088, 0.9339], ["F", "4d", 0.1146, 0.25, 0.25]], "relaxed_in": "r²SCAN", "starting_structure": "a calculated one from the Alexandria database"}, "ground_state": {"method": "r²SCAN", "program": "dft", "energy_above_hull_meV_per_atom": 67, "magnetic_order": "antiferromagnetic"}, "notes_on_the_results": {"notes": ["In the calculated order, spins are opposed in all of the Ru–Ru pairs at 2.93 Å and in all at 3.82 Å. The real crystal's pattern can be another.", "Spin–orbit coupling is added to the collinear state by second variation. In r²SCAN the spin moments within atomic spheres are Ru ±1.20 μB. Without spin–orbit coupling, and on a rough k-mesh, the gap is about 1.1 eV.", "The easiest direction is b. Spins along c cost 0.42 meV per magnetic atom more, and along a, the hardest, 1.90. The barrier between the first two is K = 1.28 MJ/m³.", "In meV per magnetic atom, the energy along c less that along b is made of +0.42 from spin–orbit coupling in second variation and +0.00 from the dipolar fields between the atoms (without a sample's shape). Half the change in each element's spin–orbit energy is Ru +0.43, O +0.00, F +0.01. That splits what two elements cause together equally between them, and would add up to the first part if second order were exact.", "Orbital moments are means over a site's atoms, projected on orthogonalised (Löwdin) atomic orbitals, in second variation, and positive where parallel to the atom's spin.", "The dipolar part is summed over the spin density of the run without spin–orbit coupling. It leaves out each atom's field on itself, taking an atom to be all the points that lie nearest to it. With touching spheres as the atoms, it would be +0.01 meV per magnetic atom, in place of +0.00.", "In its projected form, r²SCAN sees the spin density only along the direction that is being tested, so a tilt of the spins away from that direction has no exchange field. Symmetry lets the spins cant when they lie along some of these directions. The projected form leaves out the energy of that canting, which can exceed the whole anisotropy, and reverse its sign. Second variation in the multicollinear form, which includes canting but can also give an ion a false anisotropy, above all one of spin ½, would make the whole energy along c less that along b +0.44 meV per magnetic atom, in place of +0.42.", "The finest k-mesh has 2,025 points, with a smearing of 0.05 eV. The directions are compared by their free energies at that smearing. The PAW data and the cutoff, of 627 eV, are the defaults of the DFT code.", "The remaining notes are on the crystal's structure and ground state.", "Without a U, the gap in r²SCAN of a compound with moments on an open d shell can be several times too narrow.", "The ground state leaves out spin–orbit coupling, which is strong on Ru, and can change or remove the moments, and with them the order and any gap."]}, "run_times": {"this_property": ["r²SCAN single point (16 atoms, 75 k-points, spin-polarised): 28 s on 4 vCPUs (Intel Xeon).", "NumPy and SciPy, dipolar sum over the spin density: 13 s on 4 vCPUs (Intel Xeon).", "r²SCAN single point with force-theorem magnetic anisotropy, continued from the converged state, 3 runs (16 atoms, 75 k-points, spin-polarised): from 4.3 min (600-point k-mesh for the non-self-consistent bands) to 7.6 min (2,025-point k-mesh for the non-self-consistent bands) on 4 vCPUs (Intel Xeon), summing to 18 min.", "Together these used 75 vCPU-minutes."]}}